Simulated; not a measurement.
{"material": "amorphous Ti₅₂Nb₄₈ oxide", "family": "optical oxide films and glasses", "design": {"base": "Ti", "second": "Nb", "second_percent": 48, "third": null, "third_percent": 0, "fourth": null, "fourth_percent": 0}, "nominal_atomic_percent": {"Nb": 14.81, "O": 69.14, "Ti": 16.05}, "method": "One cell of this glass, which learned potentials quenched from the melt and DFT then relaxed. One cell's values scatter about the glass's. Springs kept the hot anions from pairing. So fast a quench leaves more disorder than a real glass has, and the composition may really crystallise or unmix. VASP then calculated the cells in r²SCAN+rVV10 at one k-point, without spin. A cell counts as relaxed if no force is over 0.15 eV/Å. A learned potential proposes how the ions follow a strain or a field, and directions in which it slides are pinned. That can leave one cell's modulus a fifth too high. The moduli are Voigt's averages, an upper bound. Neighbours are counted within 1.32 times the cation's usual distance to its three nearest anions, and their means are over the cations. The mean bond length averages each kind of bond's median. The formation energy is from the elements' crystals and molecules, whose runs had their own cutoff and k-meshes, with no correction. The electrons' responses are plain r²SCAN's. The spectrum is of independent electrons on a finer mesh, with the empty bands raised by HSE06's shift. Tauc's line is fitted where α is 30,000 to 200,000 per cm, and no gap is given where it ends well below the cells' lowest transitions. The index is at 633 nm, from ε∞ in a finite field, with that spectrum's dispersion.", "check_against_measurements": {"summary": "Against measurements on dense films and bulk glasses of oxides and oxynitrides, this method's mean error, and its root-mean-square error in a change, were: density 1% low and 5% (45 cases); Young's modulus 18% low and 21% (29 cases); index 1% high and 3% (34 cases); dielectric constant κ 3% low and 37% (76 cases); Tauc gap 13% low and 23% (31 cases, and 1 with no value). Over amorphous materials of all sorts, they were 1% high and 2% for 50 bond lengths, and 1% high and 13% for 53 coordination numbers. No formation energy or thermal conductivity was compared.", "properties": {"density": {"bar": "met", "least_change_taken_as_resolved": "12%"}, "Young's modulus": {"bar": "missed, with an error in a change of 21% (23% among films), against a bar of 11% and 64% for predicting no change", "least_change_taken_as_resolved": "26%"}, "refractive index": {"bar": "missed, with an error in a change of 4.1% among films, against a bar of 3.5% and 19% for predicting no change", "least_change_taken_as_resolved": "7%"}, "dielectric constant κ": {"bar": "missed, with an error in a change of 37% (45% among films), against a bar of 15% and 90% for predicting no change", "least_change_taken_as_resolved": "57%"}, "Tauc gap": {"bar": "missed, with an error in a change of 23%, against a bar of 9% and 39% for predicting no change", "least_change_taken_as_resolved": "26%"}, "mean bond length": {"bar": "missed, with an error in a change of 2.7% among films, against a bar of 2% and 22% for predicting no change", "least_change_taken_as_resolved": "4%"}, "mean coordination number": {"bar": "missed, with an error in a change of 13% (15% among films), against a bar of 10% and 69% for predicting no change", "least_change_taken_as_resolved": "17%"}}}, "atoms_in_the_cell": {"Nb": 14, "O": 67, "Ti": 16}, "density_g_per_cm3": 4.275, "youngs_modulus_gpa": 90.748, "mean_coordination": 5.567, "mean_bond_length_angstrom": 1.941, "formation_energy_ev_per_atom": -3.063, "static_dielectric_constant": 27.478, "refractive_index": 2.328, "tauc_gap_ev": 4.057, "bulk_modulus_gpa": 85.882, "shear_modulus_gpa": 34.273, "electronic_dielectric_constant": 5.112, "hse06_gap_between_levels_at_gamma_ev": 4.071, "failures": [], "structure_from_the_learned_potential": {"cubic_cell_side_angstrom": 10.696, "positions_angstrom": {"Nb": [[8.817, 10.126, 9.696], [2.668, 6.259, 0.762], [5.325, 2.122, 2.904], [5.296, 2.524, 6.895], [3.343, 10.021, 5.222], [7.895, 4.509, 2.303], [9.788, 1.478, 3.204], [7.967, 3.041, 9.68], [10.039, 7.386, 3.293], [5.233, 8.763, 10.446], [4.597, 1.436, 9.923], [1.437, 3.061, 0.477], [1.272, 0.899, 7.089], [10.472, 3.98, 7.972]], "O": [[6.453, 2.206, 8.897], [3.621, 2.781, 6.181], [6.048, 6.926, 5.885], [1.204, 6.597, 10.422], [8.807, 1.232, 9.991], [1.598, 0.903, 8.918], [8.031, 9.312, 0.451], [3.745, 10.403, 10.081], [10.611, 9.062, 4.305], [4.203, 6.244, 7.934], [3.031, 2.092, 0.177], [9.04, 2.82, 7.968], [9.123, 4.639, 9.551], [5.828, 4.374, 7.066], [4.287, 5.346, 4.657], [5.737, 9.508, 1.37], [7.078, 5.737, 3.896], [0.381, 8.026, 1.959], [4.561, 0.894, 7.926], [7.997, 3.205, 0.885], [9.871, 4.731, 6.038], [5.893, 3.026, 4.977], [8.904, 3.224, 3.45], [3.683, 7.867, 0.321], [5.081, 9.542, 6.073], [3.268, 7.753, 5.581], [8.871, 0.251, 2.132], [6.383, 7.343, 10.146], [1.797, 4.565, 1.478], [7.948, 5.825, 1.05], [0.907, 3.657, 9.469], [7.879, 9.831, 8.102], [2.888, 6.648, 2.68], [2.724, 9.356, 3.605], [10.159, 8.266, 7.175], [6.602, 4.664, 9.643], [4.597, 0.615, 4.397], [9.347, 0.628, 4.776], [8.29, 8.14, 2.857], [3.507, 2.669, 3.208], [8.918, 7.203, 5.113], [4.241, 3.173, 8.79], [7.768, 9.347, 5.488], [0.777, 0.586, 3.072], [1.936, 4.613, 4.928], [8.035, 6.354, 7.817], [6.767, 0.761, 3.273], [10.34, 0.134, 7.004], [6.078, 10.597, 9.738], [6.546, 0.94, 6.422], [9.333, 7.425, 9.831], [0.603, 2.858, 4.085], [1.698, 10.052, 0.934], [0.723, 6.515, 4.437], [1.974, 8.46, 8.91], [0.064, 2.284, 1.307], [6.162, 8.961, 3.719], [0.925, 2.798, 6.944], [5.338, 1.668, 1.091], [2.13, 0.993, 5.228], [2.374, 9.962, 6.831], [0.163, 5.962, 7.977], [6.078, 3.788, 2.563], [9.701, 5.485, 2.989], [3.9, 5.223, 10.523], [10.619, 9.581, 9.645], [5.14, 8.739, 8.328]], "Ti": [[9.419, 6.583, 6.799], [2.444, 2.813, 4.673], [6.345, 10.567, 4.861], [1.227, 9.66, 2.604], [2.688, 6.34, 4.416], [0.012, 4.581, 4.412], [9.588, 9.591, 5.761], [1.894, 9.999, 9.853], [6.055, 10.333, 7.872], [7.418, 9.717, 2.152], [7.149, 7.63, 4.507], [5.883, 4.91, 5.154], [7.98, 6.265, 9.817], [4.633, 7.599, 6.887], [0.344, 7.62, 9.017], [4.917, 4.863, 8.987]]}}, "structure_relaxed_by_dft": {"cubic_cell_side_angstrom": 10.682, "positions_angstrom": {"Nb": [[8.817, 10.092, 9.662], [2.653, 6.252, 0.782], [5.329, 2.147, 2.886], [5.318, 2.51, 6.892], [3.328, 10.007, 5.211], [7.9, 4.524, 2.299], [9.777, 1.486, 3.216], [7.972, 3.038, 9.669], [10.025, 7.388, 3.314], [5.208, 8.759, 10.444], [4.608, 1.438, 9.914], [1.438, 3.027, 0.491], [1.283, 0.914, 7.076], [10.467, 3.98, 7.969]], "O": [[6.451, 2.208, 8.867], [3.635, 2.76, 6.173], [6.034, 6.928, 5.872], [1.185, 6.599, 10.424], [8.805, 1.211, 9.959], [1.638, 0.904, 8.904], [8.023, 9.295, 0.438], [3.761, 10.373, 10.07], [10.565, 9.051, 4.333], [4.208, 6.209, 7.918], [3.045, 2.077, 0.184], [9.034, 2.815, 7.954], [9.112, 4.646, 9.539], [5.858, 4.355, 7.042], [4.269, 5.33, 4.662], [5.721, 9.509, 1.368], [7.05, 5.729, 3.875], [0.38, 8.023, 1.967], [4.558, 0.887, 7.922], [8.009, 3.205, 0.883], [9.852, 4.716, 6.031], [5.894, 3.023, 4.946], [8.882, 3.226, 3.455], [3.644, 7.861, 0.322], [5.069, 9.534, 6.072], [3.251, 7.737, 5.591], [8.873, 0.228, 2.14], [6.359, 7.326, 10.137], [1.779, 4.544, 1.472], [7.965, 5.837, 1.038], [0.887, 3.62, 9.474], [7.876, 9.797, 8.059], [2.874, 6.634, 2.691], [2.709, 9.318, 3.599], [10.135, 8.265, 7.15], [6.609, 4.661, 9.63], [4.585, 0.605, 4.375], [9.331, 0.649, 4.794], [8.267, 8.125, 2.846], [3.51, 2.677, 3.206], [8.879, 7.154, 5.097], [4.243, 3.173, 8.783], [7.742, 9.329, 5.464], [0.77, 0.575, 3.098], [1.912, 4.608, 4.933], [8.002, 6.35, 7.795], [6.761, 0.79, 3.272], [10.327, 0.157, 7.034], [6.092, 10.575, 9.714], [6.533, 0.944, 6.409], [9.297, 7.462, 9.768], [0.6, 2.848, 4.082], [1.711, 10.073, 0.93], [0.713, 6.515, 4.446], [1.98, 8.442, 8.867], [0.053, 2.267, 1.332], [6.126, 8.963, 3.712], [0.949, 2.813, 6.935], [5.366, 1.676, 1.064], [2.121, 0.988, 5.213], [2.381, 9.954, 6.83], [0.173, 5.956, 7.956], [6.074, 3.802, 2.523], [9.692, 5.48, 2.98], [3.904, 5.215, 10.542], [10.628, 9.569, 9.64], [5.134, 8.712, 8.325]], "Ti": [[9.394, 6.581, 6.787], [2.455, 2.817, 4.68], [6.323, 10.554, 4.834], [1.228, 9.654, 2.584], [2.676, 6.325, 4.433], [10.678, 4.566, 4.411], [9.555, 9.607, 5.79], [1.916, 9.982, 9.828], [6.052, 10.301, 7.846], [7.428, 9.708, 2.135], [7.12, 7.624, 4.49], [5.875, 4.892, 5.151], [7.951, 6.277, 9.803], [4.62, 7.584, 6.886], [0.355, 7.603, 9.011], [4.907, 4.859, 9.007]]}}, "run_times": ["melt and quench on the learned potential PET-MAD-S 1.6 (with VASP's single points, to correct its pressure), 6 runs (97 to 104 atoms): 4,145 to 9,961 s each on 4 vCPUs (AMD EPYC, Intel Xeon).", "r²SCAN+rVV10 relaxation in VASP, 6 runs (97 to 104 atoms): 316 to 1,479 s each on 16 vCPUs (AMD EPYC, Intel Xeon).", "r²SCAN response to a field in VASP, 4 runs (97 to 104 atoms): 2,113 to 3,486 s each on 16 vCPUs (AMD EPYC).", "r²SCAN+rVV10 force constants in VASP, 4 runs (97 to 104 atoms): 808 to 1,146 s each on 16 vCPUs (AMD EPYC, Intel Xeon).", "r²SCAN+rVV10 elastic constants in VASP, 6 runs (97 to 104 atoms): 879 to 1,743 s each on 16 vCPUs (AMD EPYC, Intel Xeon).", "HSE06 levels in VASP, 4 runs (97 to 104 atoms): 226 to 366 s each on 16 vCPUs (AMD EPYC).", "r²SCAN optical spectrum in VASP, 4 runs (97 to 104 atoms): 661 to 933 s each on 16 vCPUs (AMD EPYC)."]}